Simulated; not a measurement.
{"formula": "YInF6", "space_group": "Fm-3m", "property": "lattice thermal conductivity", "of": {"temperature_K": 300}, "method": {"name": "the phonons' Boltzmann equation by relaxation times, with three-phonon and isotope scattering, and wave-like tunnelling between branches, on forces from r²SCAN", "program": "The DFT code and phono3py 4.13, with our own scripts for the force constants", "known_error": "In our tests near 300 K, some in PBEsol, crystals that were too anharmonic for this method or had imaginary modes came out at 0.3 to 4 times the measured value."}, "notes": ["The crystal is taken as perfectly ordered, and any mixing of its elements on one kind of site, as in a solid solution, would usually lower the conductivity, and greatly if their masses differ widely.", "The remaining notes are on the crystal's structure and ground state.", "The gap of a halide in r²SCAN is typically 25 to 35% too narrow, by our tests."], "caution": "Some of these results are doubtful; see the notes after them.", "structure": {"cell": {"a": 8.488}, "sites": [["Y", "4a", 0, 0, 0], ["In", "4b", 0.5, 0.5, 0.5], ["F", "24e", 0.2558, 0, 0]], "relaxed_in": "r²SCAN", "starting_structure": "a calculated one from the Alexandria database"}, "values": {"conductivity_W_per_m_K": null}, "ground_state": {"method": "r²SCAN", "program": "dft", "energy_above_hull_meV_per_atom": 53, "magnetic_order": "none"}, "notes_on_the_results": {"notes": ["The conductivity isn't settled, since the fitted force constants give imaginary phonons, among them one of 19i cm⁻¹ at Γ, with 100% of its kinetic energy on F, so the crystal may be unstable at 0 K in this method, though the error from the fit or the k-points can be as large in a soft mode.", "With the imaginary modes simply left out, phono3py gives 1.4 W/(m K) at 300 K, as a mean over directions. That is by relaxation times and tunnelling, and without four-phonon scattering. It may be far off, and counts as no value. In our test in DFT, five real crystals with modes of up to 110i cm⁻¹ came out at 0.3 to 1.9 times their measured conductivities.", "Its harmonic spectrum, by frozen waves, leaves it unsettled whether any mode is imaginary. The lowest came out at 16i cm⁻¹ at Γ."]}, "run_times": {"this_property": ["Drawing of randomly displaced supercells: 1 s on 4 vCPUs (Intel Xeon).", "r²SCAN single point, 64 runs: from 6 s (24 atoms, 4 k-points) to 23 s (40 atoms, 2×2×2 k-mesh) on 4 vCPUs (AMD EPYC), summing to 14 min.", "r²SCAN single point, 2 runs (40 atoms, 12 k-points): 7 to 11 s each on 16 vCPUs (AMD EPYC).", "r²SCAN DFPT permittivity and Born charges with their ground state (8 atoms, 4×4×4 k-mesh, further k-points of its own for the field's response): 16 s on 4 vCPUs (AMD EPYC).", "phono3py, harmonic phonons, after a fit of force constants to given forces (8 atoms, 1,331 q-points): 7 s on 16 vCPUs (AMD EPYC).", "phono3py, phonon Boltzmann transport by relaxation times with three-phonon scattering, after a fit of force constants to given forces (8 atoms, 1,331 q-points): 21 s on 16 vCPUs (AMD EPYC).", "Together these used 68 vCPU-minutes."]}}